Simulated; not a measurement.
{"formula": "La2Ir4ZnSi3", "space_group": "P-4m2", "property": "plasma frequency and Fermi velocity", "method": {"name": "r²SCAN", "program": "The DFT code and BoltzTraP2 26.3.1", "known_error": "In our tests on 28 metals, its plasma frequencies missed the measured ones by 13% in the median and were mostly too high, most of all in the magnets Fe and FeSn, at 1.7 and 2.6 times the measured."}, "notes": ["BoltzTraP2 interpolated the bands from 288 irreducible k-points. The sums over the Fermi surface are at 300 K, without spin–orbit coupling. The plasma frequency is Drude's, unscreened. All electrons are taken to have one mean free path λ, which isn't calculated. Correlations that make electrons heavier are left out."], "values": {"plasma_frequency_eV": 3.65, "rms_fermi_velocity_1e5_m_per_s": 3.8, "resistivity_times_mean_free_path_1e-16_ohm_m2": 15.5, "lowest_plasma_frequency_eV": 2.87, "highest_plasma_frequency_eV": 3.99, "resistivity_times_mean_free_path_along_best_axis_1e-16_ohm_m2": 13.6, "resistivity_times_mean_free_path_along_worst_axis_1e-16_ohm_m2": 21.6}, "structure": {"cell": {"a": 4.193, "c": 10.105}, "sites": [["La", "2g", 0, 0.5, 0.2549], ["Ir", "1a", 0, 0, 0], ["Ir", "1b", 0.5, 0.5, 0], ["Ir", "2g", 0, 0.5, 0.6356], ["Zn", "1c", 0.5, 0.5, 0.5], ["Si", "1d", 0, 0, 0.5], ["Si", "2g", 0, 0.5, 0.8754]], "relaxed_in": "r²SCAN", "starting_structure": "a calculated one from the Alexandria database"}, "ground_state": {"method": "r²SCAN", "program": "dft", "energy_above_hull_meV_per_atom": 7, "magnetic_order": "none"}, "notes_on_the_results": {"notes": ["The plasma frequency is 3.99 eV in the ab plane and 2.87 along c, with a root mean square of 3.65. On their own k-mesh, these sums have 0.63 states per eV and atom at the Fermi level.", "The resistivity times λ is 13.6 × 10⁻¹⁶ Ω m² in the ab plane and 21.6 along c, with a harmonic mean of 15.5."]}, "run_times": {"this_property": ["r²SCAN single point with band energies (10 atoms, 256 k-points, bands at 50 k-points): 27 s on 4 vCPUs (AMD EPYC).", "r²SCAN single point with band energies, 4 runs (10 atoms, 256 k-points): from 13 s (bands at 126 k-points) to 26 s (bands at 320 k-points) on 16 vCPUs (AMD EPYC), summing to 79 s.", "BoltzTraP2, band interpolation and Boltzmann transport, 3 runs (10 atoms, 7 bands): from 3 s (126 irreducible k-points) to 6 s (288 irreducible k-points) on 4 vCPUs, summing to 13 s.", "Together these used 24 vCPU-minutes."]}}